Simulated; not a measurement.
{"formula": "La3Zn2Ga3", "space_group": "Cmcm", "property": "optical response and colour of a metal", "method": {"name": "r²SCAN", "program": "dft", "known_error": "In our tests on 21 metals, its reflectance near 633 nm missed the measured one by 4 percentage points in the median, but by 19 to 28 in copper, TiN and AuAl₂, and in an earlier test by 38 in VN."}, "notes": ["The spectrum is that of independent particles, without local fields or spin–orbit coupling. The free electrons' damping isn't calculated, but taken as 0.1 eV. The transitions between bands are smeared by 0.1 eV, and their lifetimes, which would smooth peaks and dips, are left out.", "A reflectance is a flat surface's at normal incidence, and the colour is that of its mirror reflection in daylight. They and ε are means over polarisations. The film is free-standing and has that mean ε, and the sunlight is AM1.5G. The sphere is far smaller than the wavelength, and a value for a range is a mean over photon energy.", "r²SCAN misplaces the f levels of La, so the transitions from or to them are unreliable.", "The lowest plasmon is taken as the first energy at which ε₁ rises through zero with an ε₂ under 2, or under 5 if that zero is sharp. The strongest peak of energy loss can lie far higher. Over 8 eV ε₁ often grazes zero, so the plasmon can be many eV wide, and another zero could have counted. Its energy hasn't been tested against measurement."], "structure": {"cell": {"a": 4.639, "b": 10.796, "c": 15.224}, "sites": [["La", "4c", 0, 0.1128, 0.25], ["La", "8f", 0, 0.3905, 0.1051], ["Zn", "8f", 0, 0.3055, 0.5982], ["Ga", "4c", 0, 0.816, 0.25], ["Ga", "8f", 0, 0.1096, 0.0367]], "relaxed_in": "r²SCAN", "starting_structure": "a guess, made by putting other elements into a known structure and scaling its cell"}, "values": {"unscreened_plasma_energy_of_free_electrons_eV": 1.6, "least_unscreened_plasma_energy_over_polarisations_eV": 1.4, "polarisation_of_plasmon_and_onset": "along b", "lowest_plasmon_eV": 12.69, "interband_onset_eV": null, "reflectance_percent": {"450 nm": 57, "550 nm": 58, "633 nm": 57, "650 nm": 56}, "permittivity_at_633_nm": {"ε1": 2.2, "ε2": 26}, "interband_ε2": {"0.5 eV": 57, "0.75 eV": 44, "1 eV": 35, "1.25 eV": 33, "1.5 eV": 29, "2 eV": 26, "3 eV": 13, "5 eV": 7.7}, "colour_CIELAB": {"L*": 81, "a*": -1, "b*": 1, "C*": 2}, "sunlight_absorbed_by_an_opaque_piece_percent": 42, "daylight_through_a_10_nm_film_percent": 18, "width_of_hyperbolic_range_eV": 0.0, "absorption_of_a_small_sphere_in_water_um2_per_um3": {"400 to 700 nm": 14, "700 to 1350 nm": 4.2}, "mean_interband_ε2_from_800_to_2500_nm": 38}, "ground_state": {"method": "r²SCAN", "program": "dft", "energy_above_hull_meV_per_atom": 17, "magnetic_order": "none"}, "notes_on_the_results": {"notes": ["The free electrons' plasma energy is 1.60 eV (1.6 along a, 1.7 along b and 1.4 along c). The plasmon is given for light polarised along b, where the crystal conducts best. That polarisation's ε₁ first rises through zero at 0.12 eV, but with an ε₂ of 177 that is too damped to count as a plasmon. The lowest zero that is sharp, or has little loss, is the plasmon at 12.69 eV.", "For light polarised along b, the ε₂ of the transitions between bands is already over 1 at 0.3 eV, the lowest energy that is looked at, so no onset is given. A clear window, in which it stays under 1 just above the plasmon, is looked for only where the plasmon lies under 5 eV.", "At 633 nm, depending on the polarisation, it reflects 55% along a, 58% along b and 56% along c, a contrast of 3 points.", "The absorption of a small sphere of it in water has no strong, clear peak between 0.5 and 5 eV, but rises to 70 μm² per μm³ by 5 eV. The sphere's plasmon needs ε₁ near −3.5 and a small ε₂.", "From 2.04 eV to 2.16 eV, ε₁ is negative for one polarisation and positive for another. But to count as hyperbolic it has to be larger in size than ε₂ in both, and no such range is 0.05 eV wide. Within that stretch it comes nearest at 2.10 eV, where ε is 1.2 + 25i along a, −1.2 + 27i along b and −0.22 + 24i along c."]}, "run_times": {"this_property": ["r²SCAN single point with independent-particle optics (16 atoms, 160 k-points, 40-point k-mesh for the optics, 275 bands, k·p interpolation between the k-points): 4.9 min on 4 vCPUs (Intel Xeon)."]}}